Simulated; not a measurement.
{"formula": "CuSbS2", "space_group": "Cc", "property": "electric field gradients and quadrupole couplings", "method": {"name": "r²SCAN", "program": "dft", "known_error": "In our tests on 74 crystals, 83 quadrupole couplings of various elements lay typically 10% from the measured ones, and within 25% four times in five, though small ones can be far off."}, "notes": ["The gradients are for atoms at rest. Vzz is the tensor's principal value of largest size. A coupling is the size of eQVzz/h, for the isotope's tabulated quadrupole moment Q (Stone, IAEA, INDC(NDS)-0833, 2021). A site's number counts its element's sites in the structure's order.", "Spin–orbit coupling is left out, which can move the gradients at and beside Sb. In our tests it moved some heavy elements' by next to nothing, and Bi's in Bi₂Se₃ by over half.", "The remaining notes are on the crystal's structure and ground state.", "r²SCAN puts Cu's and Ag's filled d levels too high, so such a compound's gap is typically 0.6 to 1.1 eV too narrow, and can close."], "caution": "Some of these results are doubtful; see the notes after them.", "values": {"sites": {"Cu1": {"Vzz_1e21_V_per_m2": -1.36, "asymmetry": 0.89, "Vzz_axis": "at 83° to its shortest bond (to S)", "isotope": "63Cu", "quadrupole_coupling_size_MHz": 7.23, "highest_NQR_line_MHz": 4.07}, "Cu2": {"Vzz_1e21_V_per_m2": 10.9, "asymmetry": 0.42, "Vzz_axis": "at 88° to its shortest bond (to S)", "isotope": "63Cu", "quadrupole_coupling_size_MHz": 57.9, "highest_NQR_line_MHz": 29.8}, "Sb1": {"Vzz_1e21_V_per_m2": -24.0, "asymmetry": 0.36, "isotope": "121Sb", "quadrupole_coupling_size_MHz": 315, "highest_NQR_line_MHz": 92.2}, "Sb2": {"Vzz_1e21_V_per_m2": -23.5, "asymmetry": 0.16, "isotope": "121Sb", "quadrupole_coupling_size_MHz": 309, "highest_NQR_line_MHz": 92.2}, "S1": {"Vzz_1e21_V_per_m2": 11.5, "asymmetry": 0.63, "isotope": "33S", "quadrupole_coupling_size_MHz": 19.2, "highest_NQR_line_MHz": 10.2}, "S2": {"Vzz_1e21_V_per_m2": -9.29, "asymmetry": 0.82, "isotope": "33S", "quadrupole_coupling_size_MHz": 15.6, "highest_NQR_line_MHz": 8.62}, "S3": {"Vzz_1e21_V_per_m2": -10.5, "asymmetry": 0.83, "isotope": "33S", "quadrupole_coupling_size_MHz": 17.6, "highest_NQR_line_MHz": 9.74}, "S4": {"Vzz_1e21_V_per_m2": 11.3, "asymmetry": 0.25, "isotope": "33S", "quadrupole_coupling_size_MHz": 19.0, "highest_NQR_line_MHz": 9.59}}}, "structure": {"cell": {"a": 11.746, "b": 4.793, "c": 12.557, "beta": 102.54}, "sites": [["Cu", "4a", 0, 0.0225, 0], ["Cu", "4a", 0.0268, 0.4784, 0.2788], ["Sb", "4a", 0.2572, 0.4473, 0.6308], ["Sb", "4a", 0.2526, 0.0689, 0.8665], ["S", "4a", 0.0998, 0.2408, 0.1577], ["S", "4a", 0.1338, 0.2724, 0.4452], ["S", "4a", 0.3715, 0.2105, 0.0506], ["S", "4a", 0.4065, 0.2588, 0.3399]], "relaxed_in": "r²SCAN", "starting_structure": "a guess, made by putting other elements into another crystal's structure, and relaxing or resizing it with learned potentials"}, "ground_state": {"method": "r²SCAN", "program": "dft", "energy_above_hull_meV_per_atom": 35, "magnetic_order": "none"}, "notes_on_the_results": {"notes": ["By Löwdin's projections, Cu1's d orbitals hold 9.79 electrons, and dxy + dx²−y² − (dxz + dyz)/2 − dz² is 0.00, with z along the axis of Vzz; Cu2's d orbitals hold 9.77 electrons, and dxy + dx²−y² − (dxz + dyz)/2 − dz² is −0.04, with z along the axis of Vzz. These counts move charge from anions to cations, so they compare only between sites with like neighbours, and to about 0.03 electron. A positive imbalance makes Vzz more positive, but uneven p orbitals, which aren't counted, often outweigh it.", "Where the asymmetry is near 1, Vzz's sign and axis say little.", "The remaining notes are on the crystal's structure and ground state.", "Another structure of this formula, a measured one (COD 9009503) in space group Pnma, lies 28 meV per atom below the crystal."]}, "run_times": {"this_property": ["r²SCAN single point with electric field gradients (16 atoms, 120 k-points): 33 s on 16 vCPUs (Intel Xeon).", "r²SCAN single point (16 atoms, 120 k-points): 43 s on 16 vCPUs (Intel Xeon).", "Together these used 20 vCPU-minutes."]}}